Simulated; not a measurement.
{"material": "amorphous Ba₃₈B₃₁Si₃₁ oxide", "nominal_atomic_percent": {"B": 12.58, "Ba": 15.42, "O": 59.43, "Si": 12.58}, "how_its_cells_were_made": "The learned potential PET-MAD-S 1.6 cooled 6 melts of about 97 atoms (starting temperature 4000 to 4500 K) at 110 to 120 K/ps, with its pressure corrected to DFT's, to 45% of their starting temperature, and then to 300 K in a few ps. VASP, in r²SCAN+rVV10 without spin, then relaxed each glass's atoms and volume at 0 K. Springs kept the hot anions from pairing. So fast a quench leaves more disorder than a real glass has, and the composition may really crystallise or unmix.", "cell": "Number 1 of 6. One cell's values scatter about the glass's.", "atoms_in_the_cell": {"B": 12, "Ba": 15, "O": 57, "Si": 12}, "structure": {"method": "A learned potential's quench, last relaxed in r²SCAN+rVV10 by our DFT code.", "cubic_cell_side_angstrom": 11.285, "positions_angstrom": {"B": [[1.86, 1.41, 10.95], [3.04, 3.34, 6.42], [9.63, 2.32, 8.76], [0.27, 8.47, 9.41], [2.27, 3.25, 3.91], [4.51, 10.07, 4.44], [6.99, 8.59, 10.01], [5.47, 1.29, 1.51], [0.91, 8.83, 6.92], [0.98, 5.68, 8.22], [2.43, 7.7, 7.67], [8.96, 11.22, 2.48]], "Ba": [[2.59, 6.29, 4.68], [8.25, 5.32, 0.42], [10.97, 2.74, 2.08], [1.45, 6.57, 1.05], [4.07, 4.07, 10.26], [9.3, 4.39, 5.8], [4.77, 10.98, 9.38], [7.78, 1.09, 10.93], [7.86, 0.9, 6.4], [5.09, 4.04, 3.17], [9.15, 7.81, 7.56], [7.19, 7.91, 3.56], [10.89, 9.33, 3.94], [9.54, 9.01, 0.34], [0.44, 0.21, 8.3]], "O": [[5.42, 8.52, 1.15], [11.11, 5.82, 7.6], [5.62, 8.27, 9.67], [10.62, 9.43, 9.3], [2.18, 6.34, 7.86], [1.44, 0.67, 0.77], [0.36, 6.92, 3.48], [6.24, 7.95, 7.2], [1.49, 2.78, 11.01], [4.95, 2.29, 0.83], [9.33, 6.88, 4.79], [8.64, 9.95, 2.77], [3.23, 10.0, 0.89], [5.18, 5.56, 5.52], [4.7, 10.14, 3.1], [3.62, 10.93, 5.02], [5.05, 5.91, 8.26], [8.72, 0.94, 3.48], [2.37, 4.16, 2.9], [3.75, 7.12, 2.64], [0.35, 7.45, 10.22], [2.83, 1.87, 3.59], [10.0, 4.75, 3.33], [7.8, 9.49, 5.85], [6.1, 6.09, 1.84], [10.87, 2.67, 9.27], [6.71, 4.05, 10.02], [1.3, 8.63, 8.32], [3.7, 8.2, 8.02], [2.47, 0.9, 9.89], [9.58, 0.33, 1.34], [6.47, 1.83, 8.62], [6.21, 1.42, 2.69], [4.02, 3.78, 7.29], [1.23, 0.62, 5.31], [5.5, 11.24, 0.94], [8.14, 2.92, 1.75], [0.88, 3.09, 4.48], [10.81, 4.45, 0.03], [0.69, 9.34, 1.3], [3.98, 6.3, 0.16], [7.91, 7.59, 9.99], [10.6, 2.06, 6.41], [1.29, 4.73, 9.26], [7.23, 9.9, 10.27], [7.42, 2.96, 4.45], [3.15, 3.68, 5.11], [5.23, 9.15, 5.14], [5.85, 10.68, 7.19], [1.86, 10.77, 3.06], [1.97, 8.24, 6.3], [6.65, 4.15, 7.27], [9.37, 7.08, 2.15], [1.95, 2.6, 6.86], [9.31, 1.02, 8.74], [8.72, 3.32, 8.43], [11.12, 9.44, 6.52]], "Si": [[5.23, 4.9, 6.94], [0.39, 3.75, 10.19], [1.76, 10.48, 1.43], [5.13, 7.52, 8.33], [0.76, 2.14, 5.78], [7.05, 3.32, 8.65], [10.11, 6.35, 3.42], [2.45, 0.45, 4.21], [6.3, 9.39, 6.39], [4.73, 9.92, 1.52], [7.67, 2.16, 3.08], [4.78, 6.94, 1.41]]}}, "density": {"method": "The volume that VASP's r²SCAN+rVV10 gave after the learned potential's quench.", "known_error": "It was 4% from the measured density (root mean square) in 45 oxide glasses and dense films.", "g_per_cm3": 3.97}, "thermal_conductivity": {"method": "Calculated by the harmonic theory of Allen and Feldman, in r²SCAN+rVV10 without spin, by our plane-wave PAW DFT code. That relaxed the cell's atoms again at its volume, to 0.003 eV/Å, and found its force constants by perturbation theory, at 500 eV and Γ. They were interpolated to 4×4×4 wavevectors, with the long-ranged forces of the Born charges. A mode's diffusivity sums its couplings to the others by the heat flux, and we gave that sum's delta function a Gaussian's standard deviation of 1.3 meV, which is four spacings of the lower half of the modes. The modes have Bose–Einstein statistics, and the structure is frozen at every temperature. Anharmonicity, the long free paths of sound waves, any electrons' heat and a film's interfaces are left out.", "known_error": "It usually reads low, and it failed its check on films. For about 55 bulk oxide glasses at room temperature, it gave a median 0.8 of the measured value, and 0.65 to 1.1 for eight in ten. About a quarter of those were measured as diffusivities, which we multiplied by our own heat capacities. For 19 oxide and nitride films the median was 0.8 too, but that range was 0.5 to 1.6, and it predicted the changes between one laboratory's films no better than assuming none. In–Zn and In–Ga–Zn oxides read 0.45 to 0.75, and no oxide of Hf or Zr could be checked. Other temperatures are nearly unchecked, and the cold values can be much lower still, as Si₃N₄'s was at 100 K.", "at_300_k_w_per_m_k": 0.42, "along_x_y_and_z_at_300_k_w_per_m_k": [0.42, 0.455, 0.384], "by_temperature_w_per_m_k": {"100 K": 0.283, "150 K": 0.34, "200 K": 0.376, "250 K": 0.401, "300 K": 0.42, "400 K": 0.447, "500 K": 0.464, "600 K": 0.476}}, "dielectric_response": {"method": "Perturbation theory in r²SCAN+rVV10 by our DFT code, on a shifted 2×2×2 mesh, with the ions' part from the harmonic modes at Γ. One soft mode can dominate that part in a cell.", "known_error": "These weren't themselves checked against measurements. In 356 oxide cells both constants were a median 2% above those of a method in VASP, whose static constant erred by about 25% against measured oxides. That one was 1.6 to 1.8 times too high for five of nine films with much La or Zr, and only 0.4 to 0.6 of the four highest measured constants, those of Nb₂O₅, SrTa₂O₆, LaLuO₃ and a bismuth borate.", "electronic_dielectric_constant": 2.76, "static_dielectric_constant": 8.92, "mean_born_charges_e": {"B": 2.14, "Ba": 2.64, "O": -1.79, "Si": 3.08}}, "run_times": ["r²SCAN+rVV10 relaxation, perturbation theory with a field and Allen–Feldman sums in our DFT code (96 atoms): 437 s on 16 vCPUs (AMD EPYC)."]}